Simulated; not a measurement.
{"property": "segregation of a dopant, solute or vacancy to a planar fault", "host": "Os", "host_structure": "hcp", "fault": "I2 stacking fault on (0 0 0 1)", "guest": "Y on a site of Os", "series": ["Guests on sites of Os at the I2 stacking fault on (0 0 0 1) in hcp Os"], "definition": "A segregation energy is that of the cell with the guest at a site, less that with it at the reference, 11.9 Å from the fault's middle. A negative one means that the fault binds the guest.", "method": "r²SCAN, with plane waves and PAW, in a fixed periodic cell of 144 sites, in which the faults lie 26 Å apart and the guest 9.5 Å from its images. The learned potential PET-MAD, which knows no charge, relaxed 15 starts, with the guest or its neighbours pushed off each site. r²SCAN relaxed every atom, from each ideal site, keeping each start's symmetry. The plane waves faded out smoothly about a cutoff of 540 eV, with Gaussian smearing of 0.2 eV, and energies are taken to zero width. It was relaxed on 4×4×1 k-points, and its energy is on 7×7×2. The DFT code's search for lower electronic states ran on each final structure, on the coarser mesh, and included magnetic ones. PBEsol and RPBE repeated the main sites as single points on r²SCAN's structures, at 330 and 330 eV. The structures were scaled by 0.997 for PBEsol and 1.010 for RPBE, which brings the pure host to that functional's own volume. There is no spin–orbit coupling, and no vibration or temperature. Neighbours are listed out to 3.26 Å, or to 1.22 times the nearest one's distance if that is more.", "known_errors": "No segregation energy has been checked directly. The changes that they imply in an intrinsic fault's energy missed their check against four measured alloys of Cu and Ag, with 5 to 10% of solute: all fell, as measured, but the median error was 75% (8 mJ/m²), and the three of Cu fell too far. Wider or longer cells, or denser k-meshes, moved the energies of ten substitutional solutes in nonmagnetic elemental metals by 0.005 eV (5%) on average, and at most by 0.02. Larger cells weren't tried in compounds. A search with three times the starts and no symmetry changed one of 13 cases drawn at random, none of them an interstitial, by over 0.01 eV. That was Ni in TiN, by 0.06, which can leave its site in several directions. A metal's expansion is an estimate, corrected by the finer mesh's stress and a guessed stiffness, and can differ by 0.05 Å from its relaxed structure's.", "segregation_energy_on_the_site_nearest_the_fault's_middle_eV": {"r2SCAN": -1.241, "PBEsol": -1.11, "RPBE": -1.131}, "agreement": "The methods agree on the sign. They span 0.131, or 11% of their mean size.", "sites": [{"height_ang": -1.13, "segregation_energy_eV": {"r2SCAN": -1.241, "PBEsol": -1.11, "RPBE": -1.131}, "r2SCAN": {"without_the_guest": {"stacking": "cubic", "neighbours_ang": "3 Os at 2.678, 6 Os at 2.738, 3 Os at 2.753", "bader_charge_e": -0.02}, "neighbours_ang": "3 Os at 2.820, 3 Os at 2.829, 6 Os at 2.860", "move_off_the_site_ang": 0.09, "bader_charge_e": 1.56, "segregation_on_the_coarser_mesh_eV": -1.331}}, {"height_ang": -3.29, "segregation_energy_eV": {"r2SCAN": -0.267, "PBEsol": -0.221, "RPBE": -0.239}, "r2SCAN": {"without_the_guest": {"stacking": "hexagonal", "neighbours_ang": "3 Os at 2.661, 3 Os at 2.678, 6 Os at 2.738", "bader_charge_e": 0.02}, "neighbours_ang": "3 Os at 2.784, 6 Os at 2.806, 3 Os at 2.817", "move_off_the_site_ang": 0.09, "bader_charge_e": 1.52, "segregation_on_the_coarser_mesh_eV": -0.319}}, {"height_ang": -5.43, "segregation_energy_eV": {"r2SCAN": 0.059}, "r2SCAN": {"without_the_guest": {"stacking": "hexagonal", "neighbours_ang": "3 Os at 2.661, 3 Os at 2.684, 6 Os at 2.738", "bader_charge_e": 0.0}, "neighbours_ang": "3 Os at 2.763, 3 Os at 2.780, 6 Os at 2.808", "move_off_the_site_ang": 0.01, "bader_charge_e": 1.5, "segregation_on_the_coarser_mesh_eV": 0.01}}, {"height_ang": -9.76, "segregation_energy_eV": {"r2SCAN": -0.018}, "r2SCAN": {"without_the_guest": {"stacking": "hexagonal", "neighbours_ang": "6 Os at 2.675, 6 Os at 2.738", "bader_charge_e": 0.0}, "neighbours_ang": "6 Os at 2.779, 6 Os at 2.807", "move_off_the_site_ang": 0.01, "bader_charge_e": 1.51, "segregation_on_the_coarser_mesh_eV": -0.023}}, {"height_ang": -11.91, "role": "the reference", "stands_at_eV": 0.0, "r2SCAN": {"without_the_guest": {"stacking": "hexagonal", "neighbours_ang": "3 Os at 2.673, 3 Os at 2.678, 6 Os at 2.738", "bader_charge_e": 0.0}, "neighbours_ang": "3 Os at 2.773, 3 Os at 2.782, 6 Os at 2.809", "move_off_the_site_ang": 0.01, "bader_charge_e": 1.51}}], "change_in_the_fault's_energy_for_each_percent_of_those_sites_mJ_per_m2": {"about": "It's an estimate for dilute guests spread at random, with no segregation. One part sums the energies on the 6 atomic planes of Os nearest the fault, and is uncertain by about 2.7, from the reference alone. The other is from the fault's own stress, as each per cent changes the lattice by +0.21%, taken as alike along all axes.", "r2SCAN": -60.8, "its_parts": {"from_the_sites": -71.5, "from_the_lattice": 10.8}}, "relaxation_volume_at_the_reference_from_the_cell's_pressure_r2SCAN_ang3": 8.8, "clean_fault_r2SCAN": {"energy_mJ_per_m2": 810, "expansion_along_the_normal_ang": 0.08, "volume_for_each_site_ang3": 14.06}, "perfect_crystal_r2SCAN": {"space_group": "P6_3/mmc (194)", "unstrained_cell_to_which_the_indices_refer": {"a_ang": 2.738, "b_ang": 2.738, "c_ang": 4.318, "alpha": 90.0, "beta": 90.0, "gamma": 120.0}, "bulk_modulus_at_fixed_shape_and_sites_GPa": 427}, "structures_r2SCAN": {"about": "The atoms are those nearest the guest, in Å from it, with z along the fault's normal.", "cell_ang": [[8.214, -4.743, 0.0], [0.0, 9.485, 0.0], [-1.369, -0.79, 25.987]], "at_a_height_of_-1.13_ang": ["Y 0.000 0.000 0.000", "Os 0.011 -1.670 2.271", "Os -1.440 0.844 2.271", "Os 1.456 0.840 2.267", "Os -1.393 -0.805 -2.323", "Os 0.006 1.620 -2.321", "Os 1.406 -0.805 -2.321", "Os -1.443 -2.466 -0.081", "Os -2.857 -0.017 -0.081", "Os 1.450 -2.466 -0.079", "Os -1.411 2.488 -0.079", "Os 1.416 2.486 -0.079", "Os 2.861 -0.017 -0.079", "Os -2.683 -1.549 2.144", "Os 2.699 -1.553 2.142", "Os 0.005 3.114 2.142", "Os 0.005 -3.127 -2.239", "Os -2.705 1.568 -2.239", "Os 2.718 1.569 -2.241", "Os 0.006 0.003 -4.403", "Os -1.369 -0.791 4.352", "Os 0.005 1.589 4.352", "Os 1.379 -0.790 4.352", "Os -1.329 -3.931 2.181", "Os -4.069 0.814 2.181", "Os 1.350 -3.933 2.177", "Os -2.731 3.136 2.177", "Os 4.107 2.371 -0.100", "Os 0.002 4.746 -0.100", "Os 4.111 -2.371 -0.100"], "at_the_reference": ["Y 0.000 0.000 0.000", "Os 0.002 -1.630 2.243", "Os -1.410 0.817 2.243", "Os 1.413 0.816 2.243", "Os 0.003 -1.626 -2.256", "Os -1.406 0.816 -2.256", "Os 1.412 0.815 -2.256", "Os -1.404 -2.430 -0.005", "Os -2.807 -0.001 -0.005", "Os 1.409 -2.430 -0.005", "Os -1.400 2.436 -0.005", "Os 1.403 2.434 -0.005", "Os 2.810 -0.002 -0.005", "Os -2.721 -1.571 2.148", "Os 2.724 -1.572 2.148", "Os 0.001 3.145 2.148", "Os -2.720 -1.570 -2.165", "Os 2.724 -1.571 -2.165", "Os 0.002 3.145 -2.165", "Os 0.000 0.000 4.314", "Os 0.003 0.002 -4.327", "Os -1.363 -3.956 2.173", "Os 1.365 -3.956 2.172", "Os -4.107 0.798 2.173", "Os -2.743 3.160 2.172", "Os 1.368 -3.955 -2.186", "Os -2.741 3.162 -2.186", "Os 2.747 3.161 -2.186", "Os 4.111 0.798 -2.186", "Os -4.105 -2.370 -0.005"]}, "run_times": ["r²SCAN relaxation of the perfect crystal, in the DFT code (2 atoms): 24 s on 8 vCPUs (AMD EPYC).", "r²SCAN relaxation of a fault, with single points of it and of the perfect crystal, in the DFT code (12 atoms): 602 s on 16 vCPUs (AMD EPYC 9755).", "a search of a guest's sites and forms on the learned potential PET-MAD (144 atoms): 79 s on 16 vCPUs (AMD EPYC).", "r²SCAN runs of the wide cell without a guest, in the DFT code, 2 runs (144 atoms): 205 to 1,464 s each on 16 vCPUs (AMD EPYC 9755, Intel Xeon 6975P-C).", "r²SCAN relaxation and single point of a guest at one site, in the DFT code (144 atoms): 82 s on one H100.", "r²SCAN relaxation and single point of a guest at one site, in the DFT code, 4 runs (144 atoms): 5,493 to 10,033 s each on 16 vCPUs (AMD EPYC 9755, Intel Xeon).", "PBEsol search for the perfect crystal's volume, in the DFT code (2 atoms): 12 s on 8 vCPUs (AMD EPYC).", "PBEsol single points on r²SCAN's structures, in the DFT code, 3 runs (144 atoms): 849 to 1,478 s each on 16 vCPUs (AMD EPYC 9755, Intel Xeon).", "RPBE search for the perfect crystal's volume, in the DFT code (2 atoms): 15 s on 8 vCPUs (AMD EPYC).", "RPBE single points on r²SCAN's structures, in the DFT code, 3 runs (144 atoms): 1,460 to 1,907 s each on 16 vCPUs (AMD EPYC 9755, Intel Xeon)."]}